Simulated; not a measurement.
{"formula": "LiGaTe2", "space_group": "I-42d", "property": "Seebeck coefficient against doping and temperature", "of": {"carriers": "electrons"}, "method": {"name": "Boltzmann equation at a constant relaxation time, on HSE06's bands with spin–orbit coupling, as our own script fitted them to its levels and r²SCAN's", "program": "The DFT code and BoltzTraP2 26.3.1", "known_error": "In our only tests with gaps over 1 eV in r²SCAN, on three oxides and TiCoSb, whose gaps reach 2.2 eV, it fell short of all 14 measured coefficients, typically by a third."}, "notes": ["BoltzTraP2 interpolated the bands from 220 k-points that symmetry leaves distinct, and misses further points near the edges by about 2 meV.", "Each mass is that of one parabolic band with as many electrons and the same conductivity or Seebeck coefficient.", "The values without an axis are for grains of all orientations side by side.", "While one sign of carrier conducts, the coefficient depends on how the relaxation time changes with energy, and not on its length. The second set of values has scattering in proportion to the density of states, which in doped crystals missed measurements by more, nearly always falling short, and sometimes had the wrong sign.", "The highest power factor is sought among the dopings of 10¹⁷ to 10²¹ per cm³ that give the coefficient the carriers' own sign, and leave the Fermi level within 0.5 eV of the gap.", "Doping only moves the Fermi level in the static crystal's bands, which is crude at 10²¹ per cm³. Phonon drag and polarons are left out, and whether the crystal can be so doped or so heated isn't calculated.", "The remaining notes are on the crystal's structure and ground state.", "The gap in r²SCAN+rVV10 is typically 20 to 30% too narrow, by our tests.", "With spin–orbit coupling a gap in r²SCAN+rVV10 is usually too narrow, so it needn't be nearer the real one than the gap without."], "structure": {"cell": {"a": 6.335, "c": 11.754}, "sites": [["Li", "4a", 0, 0, 0], ["Ga", "4b", 0, 0, 0.5], ["Te", "8d", 0.2654, 0.25, 0.125]], "relaxed_in": "r²SCAN+rVV10", "starting_structure": "a calculated one from the Materials Project"}, "values": {"net_doping_per_cm3": [1e+18, 1e+19, 1e+20, 1e+21], "seebeck_coefficient_microvolt_per_K": {"300 K": [-562, -366, -188, -72], "600 K": [-679, -482, -290, -126], "900 K": [-738, -540, -344, -161]}, "seebeck_coefficient_with_scattering_by_density_of_states_microvolt_per_K": {"300 K": [-468, -275, -110, -30], "600 K": [-589, -392, -204, -64], "900 K": [-658, -460, -266, -101]}, "seebeck_coefficient_by_axis_microvolt_per_K": {"a": {"300 K": [-562, -366, -190, -72], "600 K": [-681, -483, -291, -126], "900 K": [-739, -541, -345, -162]}, "c": {"300 K": [-562, -365, -184, -74], "600 K": [-676, -478, -286, -125], "900 K": [-734, -536, -340, -157]}}, "conductivity_over_relaxation_time_1e18_per_ohm_m_s": {"300 K": [0.04, 0.4, 3.7, 30], "600 K": [0.033, 0.33, 3.2, 27], "900 K": [0.028, 0.28, 2.7, 24]}, "conductivity_over_relaxation_time_by_axis_1e18_per_ohm_m_s": {"a": {"300 K": [0.045, 0.44, 4.2, 34], "600 K": [0.037, 0.37, 3.6, 31], "900 K": [0.032, 0.32, 3.1, 28]}, "c": {"300 K": [0.031, 0.3, 2.9, 21], "600 K": [0.025, 0.24, 2.4, 20], "900 K": [0.021, 0.2, 2.0, 18]}}, "fermi_level_above_the_conduction_band_bottom_eV": {"300 K": [-0.1, -0.03, 0.04, 0.17], "600 K": [-0.27, -0.15, -0.02, 0.15], "900 K": [-0.46, -0.28, -0.1, 0.11]}, "conductivity_mass_in_electron_masses": {"300 K": [0.71, 0.71, 0.75, 0.95], "600 K": [0.86, 0.86, 0.88, 1.0], "900 K": [1.0, 1.0, 1.0, 1.2]}, "seebeck_mass_in_electron_masses": {"300 K": [1.7, 1.7, 1.9, 2.5], "600 K": [2.1, 2.1, 2.2, 2.4], "900 K": [2.2, 2.2, 2.2, 2.3]}, "highest_power_factor_over_relaxation_time_1e10_W_per_m_K2_s": {"300 K": 16, "600 K": 44, "900 K": 63}, "doping_at_that_power_factor_per_cm3": {"300 K": 5e+20, "600 K": 8e+20, "900 K": 9e+20}, "seebeck_coefficient_at_that_power_factor_microvolt_per_K": {"300 K": -101, "600 K": -140, "900 K": -166}, "gap_of_these_bands_eV": 2.24}, "ground_state": {"method": "r²SCAN+rVV10", "program": "dft", "energy_above_hull_meV_per_atom": 0, "magnetic_order": "none"}, "notes_on_the_results": {"notes": ["The bands are r²SCAN's, corrected by a fit to HSE06's own levels at 46 k-points. Near the edges the fit misses a point that is left out of it by about 1 meV, on average.", "The bands have a gap of 2.24 eV, against a gap of 1.83 eV in r²SCAN with spin–orbit coupling.", "Within 0.3 eV of their bottom, the conduction bands have minima at the zone-boundary point k = (0.5, 0.5, 0) (2 valleys), at the zone-boundary point k = (0, 0, 1) (one valley, shared by 2 bands, 0.02 eV higher), at Γ (one valley, 0.15 eV higher) and at the zone-boundary point k = (0.5, 0.5, 0) (2 valleys, 0.17 eV higher). Here k is in the reciprocal axes of the conventional cell. Valleys with a barrier of under 15 meV between them count as one."]}, "run_times": {"this_property": ["r²SCAN single point, 2 runs (8 atoms): 9 s (36 k-points) and 10 s (200 k-points) on 4 vCPUs.", "r²SCAN single point with band energies, 2 runs (8 atoms, 36 k-points): 10 s (bands at 24 k-points) and 13 s (bands at 49 k-points) on 4 vCPUs.", "r²SCAN+SOC single point with band energies, 3 runs (8 atoms, 36 k-points): from 31 s (bands at 27 k-points) to 38 s (bands at 126 k-points) on 16 vCPUs, summing to 1.7 min.", "r²SCAN+SOC single point with band energies, 2 runs (8 atoms, 36 k-points): 15 s (bands at 5 k-points) and 20 s (bands at 6 k-points) on 4 vCPUs.", "Gaussian-process model of a hybrid's correction to the bands, 3 runs: 2 s each on 4 vCPUs (AMD EPYC), summing to 6 s.", "HSE06+SOC single point with band energies, 2 runs (8 atoms, 16 k-points, light settings): 79 s (bands at 18 k-points) and 1.9 min (bands at 23 k-points) on 16 vCPUs (AMD EPYC).", "BoltzTraP2, band interpolation and Boltzmann transport (8 atoms, 14 bands, 220 irreducible k-points): 6 s on 4 vCPUs (AMD EPYC).", "BoltzTraP2, band interpolation and search for valleys (8 atoms, 14 bands, 220 irreducible k-points): 3 s on 4 vCPUs (AMD EPYC).", "Together these used 85 vCPU-minutes."]}}